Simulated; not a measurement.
{"formula": "Cs2RbFeCl6", "space_group": "Fm-3m", "property": "Bader charges", "method": {"name": "r²SCAN+U+rVV10 (U = 2.5 eV on Fe), with Bader's analysis of the density", "program": "our DFT code", "known_error": "In our tests on over 100 crystals, our DFT code's and VASP's mean charges of an element differed by 0.01 e in the median, and by about 0.3 e at most, in perchlorates, where our DFT code's match a calculation with all the electrons."}, "notes": ["A Bader charge is not an oxidation state: in a salt it's usually smaller, and in an alloy it also counts how the atoms share the space.", "Our own script averages the atoms' charges, and gives any maximum of the density on a bond between two like atoms of a non-metal or metalloid to those atoms.", "The remaining notes are on the crystal's structure and ground state.", "In our tests on five chlorides and bromides, the gap in r²SCAN with a U was up to 1.5 eV too narrow.", "r²SCAN+U+rVV10 can choose the wrong magnetic order, or give one to a crystal that really has none."], "structure": {"cell": {"a": 10.841}, "sites": [["Cs", "8c", 0.25, 0.25, 0.25], ["Rb", "4a", 0, 0, 0], ["Fe", "4b", 0.5, 0.5, 0.5], ["Cl", "24e", 0.2799, 0, 0]], "relaxed_in": "r²SCAN+U+rVV10 (U = 2.5 eV on Fe)", "starting_structure": "a calculated one from the Open Quantum Materials Database"}, "values": {"mean_charges_e": {"Cs": 0.89, "Rb": 0.84, "Fe": 1.71, "Cl": -0.72}, "mean_basin_volumes_Å3": {"Cs": 41.2, "Rb": 24.8, "Fe": 9.0, "Cl": 33.6}}, "ground_state": {"method": "r²SCAN+U+rVV10", "program": "our DFT code", "energy_above_hull_meV_per_atom": 24, "magnetic_order": "antiferromagnetic"}, "run_times": {"this_property": ["Our DFT code, r²SCAN+U+rVV10 single point with Bader charges (20 atoms, 64 k-points, spin-polarised): 31 s on 16 vCPUs (Intel Xeon)."]}}